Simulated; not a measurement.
{"formula": "In7GeIrO8", "space_group": "F-43m", "property": "band gap", "method": {"name": "HSE06, without phonons or spin–orbit coupling, but for the values that name the coupling", "program": "dft", "known_error": "We have no test on such crystals, and in our tests on nine compounds of Pd, Pt or Ir without moments, none an oxide, fluoride or chloride, HSE06 missed the measured gap by 0.3 eV on average, either way."}, "notes": ["In our tests on eight semiconductors of Ru or Ir, HSE06's gaps were 0.3 eV wider than measured on average, and r²SCAN's were the nearer in six.", "The change that spin–orbit coupling makes to the gap is from HSE06 made self-consistent with it."], "structure": {"cell": {"a": 10.162}, "sites": [["In", "4a", 0, 0, 0], ["In", "24g", 0.5006, 0.25, 0.25], ["Ge", "4b", 0.5, 0.5, 0.5], ["Ir", "4c", 0.25, 0.25, 0.25], ["O", "16e", 0.6011, 0.6011, 0.6011], ["O", "16e", 0.8796, 0.8796, 0.8796]], "relaxed_in": "r²SCAN", "starting_structure": "a calculated one from the Materials Project"}, "values": {"band_gap_eV": 1.39, "gap_type": "indirect", "valence_top_at": "L", "conduction_bottom_at": "Γ", "least_direct_gap_eV": 1.45, "least_direct_gap_at": "Γ", "band_gap_with_spin_orbit_eV": 1.28, "least_direct_gap_with_spin_orbit_eV": 1.35}, "ground_state": {"method": "r²SCAN", "program": "dft", "energy_above_hull_meV_per_atom": 0, "band_gap_eV": 0.81, "band_gap_with_spin_orbit_eV": 0.71, "magnetic_order": "none"}, "run_times": {"this_property": ["HSE06 single point (17 atoms, 4×4×4 k-mesh): 25 s on 16 vCPUs (AMD EPYC).", "HSE06 single point with band energies (17 atoms, 16 k-points, bands at 1 k-point): 19 s on 16 vCPUs (AMD EPYC).", "HSE06+SOC single point with band energies (17 atoms, 16 k-points, bands at 1 k-point): 1.8 min on 16 vCPUs (AMD EPYC).", "Together these used 41 vCPU-minutes."]}}